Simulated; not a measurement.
{"formula": "RaHf(PO4)2", "space_group": "C2/m", "property": "electric field gradients and quadrupole couplings", "method": {"name": "r²SCAN", "program": "dft", "known_error": "In our tests on 74 crystals, 83 quadrupole couplings of various elements lay typically 10% from the measured ones, and within 25% four times in five, though small ones can be far off."}, "notes": ["The gradients are for atoms at rest. Vzz is the tensor's principal value of largest size. A coupling is the size of eQVzz/h, for the isotope's tabulated quadrupole moment Q (Stone, IAEA, INDC(NDS)-0833, 2021). A site's number counts its element's sites in the structure's order.", "Spin–orbit coupling is left out, which can move the gradients at and beside Hf. In our tests it moved some heavy elements' by next to nothing, and Bi's in Bi₂Se₃ by over half.", "We haven't compared a gradient at Ra with measurement, so the known error doesn't cover it.", "The remaining notes are on the crystal's structure and ground state.", "Nearly all the compounds of Ra from which the hull is built are copies of like elements' compounds, so a missing competing phase is likelier than usual.", "The gap in r²SCAN is typically 20 to 30% too narrow, by our tests."], "structure": {"cell": {"a": 8.68, "b": 5.319, "c": 8.057, "beta": 93.37}, "sites": [["Ra", "2a", 0, 0, 0], ["Hf", "2c", 0, 0, 0.5], ["P", "4i", 0.3611, 0, 0.7152], ["O", "4i", 0.2229, 0, 0.588], ["O", "4i", 0.317, 0, 0.8941], ["O", "8j", 0.0401, 0.2643, 0.3177]], "relaxed_in": "r²SCAN", "starting_structure": "a guess, made by putting other elements into another crystal's structure, with its cell estimated from like compounds, by learned potentials and a fit to DFT's volumes"}, "values": {"sites": {"Ra": {"Vzz_1e21_V_per_m2": -12.5, "asymmetry": 0.07}, "Hf": {"Vzz_1e21_V_per_m2": -13.4, "asymmetry": 0.36, "isotope": "177Hf", "quadrupole_coupling_size_MHz": 1088, "highest_NQR_line_MHz": 230}, "P": {"Vzz_1e21_V_per_m2": -2.76, "asymmetry": 0.07}, "O1": {"Vzz_1e21_V_per_m2": 9.2, "asymmetry": 0.07, "Vzz_axis": "towards a neighbouring P", "isotope": "17O", "quadrupole_coupling_size_MHz": 5.69, "highest_NQR_line_MHz": 1.71}, "O2": {"Vzz_1e21_V_per_m2": 7.63, "asymmetry": 0.02, "Vzz_axis": "towards a neighbouring P", "isotope": "17O", "quadrupole_coupling_size_MHz": 4.72, "highest_NQR_line_MHz": 1.42}, "O3": {"Vzz_1e21_V_per_m2": 8.84, "asymmetry": 0.15, "Vzz_axis": "towards a neighbouring P", "isotope": "17O", "quadrupole_coupling_size_MHz": 5.47, "highest_NQR_line_MHz": 1.63}}}, "ground_state": {"method": "r²SCAN", "program": "dft", "energy_above_hull_meV_per_atom": 0, "magnetic_order": "none"}, "notes_on_the_results": {"notes": ["By Löwdin's projections, O1's p orbital along the axis of Vzz holds 1.55 electrons, and the two across it 1.77 each on average; O2's p orbital along the axis of Vzz holds 1.56 electrons, and the two across it 1.76 each on average; O3's p orbital along the axis of Vzz holds 1.55 electrons, and the two across it 1.77 each on average. These counts move charge from anions to cations, so they compare only between sites with like neighbours, and to about 0.03 electron. In our tests such counts followed large changes of a gradient, but not always those of about 10%."]}, "run_times": {"this_property": ["r²SCAN single point with electric field gradients (12 atoms, 240 k-points): 43 s on 4 vCPUs (Intel Xeon).", "r²SCAN single point (12 atoms, 240 k-points): 58 s on 4 vCPUs (Intel Xeon).", "Together these used 6.7 vCPU-minutes."]}}